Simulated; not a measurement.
{"formula": "Ca2Cr3O8", "space_group": "P-1", "property": "band gap and magnetic moments under pressure", "method": {"name": "r²SCAN+U (U = 1 eV on Cr), from cells of slightly less and more volume with the shape and atoms relaxed, at 0 K", "program": "dft", "known_error": "In our tests of r²SCAN on nine mostly stiff crystals without moments, the gap's dE/d ln V was on average 1.0 eV from the measured one and its dE/dP 7 meV per GPa, though a soft crystal's error per GPa can be many times that, and those tests say nothing of a magnet's slopes."}, "notes": ["The remaining notes are on the crystal's structure and ground state.", "r²SCAN+U can choose the wrong magnetic order, or give one to a crystal that really has none.", "With a U, an order of the d orbitals can distort a crystal far more than it really does."], "caution": "Some of these results are doubtful; see the notes after them.", "values": {"gap_slope_with_pressure_meV_per_GPa": -6.5, "gap_slope_with_log_volume_eV": 0.9, "least_direct_gap_slope_with_log_volume_eV": 0.13, "log_moment_slope_with_log_volume": 0.45, "hydrostatic_bulk_modulus_GPa": 139}, "structure": {"cell": {"a": 4.985, "b": 5.915, "c": 6.242, "alpha": 61.92, "beta": 72.04, "gamma": 89.63}, "sites": [["Ca", "2i", 0.1707, 0.723, 0.5475], ["Cr", "1a", 0, 0, 0], ["Cr", "2i", 0.4896, 0.2631, 0.9958], ["O", "2i", 0.1051, 0.6841, 0.1921], ["O", "2i", 0.1124, 0.1176, 0.2048], ["O", "2i", 0.408, 0.0969, 0.8022], ["O", "2i", 0.4621, 0.5917, 0.7924]], "relaxed_in": "r²SCAN+U (U = 1 eV on Cr)", "starting_structure": "a calculated one from the Alexandria database"}, "ground_state": {"method": "r²SCAN+U", "program": "dft", "energy_above_hull_meV_per_atom": 63, "band_gap_eV": 0.55, "magnetic_order": "ferromagnetic"}, "notes_on_the_results": {"notes": ["With 2% less and more volume (steps of 0.02 in ln V), and the shape and atoms relaxed, in the same magnetic order, the pressure changes by +2.91 and −2.67 GPa, which is a bulk modulus of 139 GPa. Each 1% of volume changes a by 0.25%, b by 0.32% and c by 0.51%, and the angles too.", "The r²SCAN+U gap changes by −18 meV when squeezed and by +18 meV when stretched, so dE/d ln V is 0.90 eV and dE/dP is −6.5 meV per GPa.", "The least direct gap changes by −3 meV when squeezed and by +3 meV when stretched, so its dE/d ln V is 0.13 eV and its dE/dP is −1.0 meV per GPa.", "The integral of the spin density's size, which is 0.55 μB per atom, changes by −0.89% when squeezed and by +0.93% when stretched, so d ln m/d ln V is 0.45. The net moment doesn't change.", "A slope of under 1 eV in the volume is within the method's error, so even its sign is unsure.", "The remaining notes are on the crystal's structure and ground state.", "The crystal's relaxation began in space group C2/m with 13 atoms in the primitive cell, and didn't keep that symmetry.", "Learned potentials relaxed some other structures of this formula and put them higher, and DFT didn't calculate them, so one may still be lower.", "In our tests on oxides of tetravalent or pentavalent Cr, so narrow a gap in r²SCAN with a U was typically a quarter of HSE06's. So it may be several times too narrow, though the only one that we could set against measurement was too wide."]}, "run_times": {"this_property": ["r²SCAN+U relaxation in a fixed cell, 9 runs (13 atoms, 288 k-points, spin-polarised): from 24 s (1 step) to 78 s (5 steps) on 16 vCPUs (AMD EPYC), summing to 8.8 min.", "r²SCAN+U single point with band energies, 3 runs (13 atoms, 288 k-points, spin-polarised): from 24 s to 36 s (both of those: bands at 128 k-points) on 16 vCPUs (AMD EPYC), summing to 87 s.", "Together these used 2.7 vCPU-hours."]}}